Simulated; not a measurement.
{"formula": "Hg2Ge2AsP3", "space_group": "C2", "property": "Bader charges", "method": {"name": "r²SCAN, with Bader's analysis of the density", "program": "our DFT code", "known_error": "In our tests on over 100 crystals, our DFT code's and VASP's mean charges of an element differed by 0.01 e in the median, and by about 0.3 e at most, in perchlorates, where our DFT code's match a calculation with all the electrons."}, "notes": ["A Bader charge is not an oxidation state: in a salt it's usually smaller, and in an alloy it also counts how the atoms share the space.", "Our own script averages the atoms' charges, and gives any maximum of the density on a bond between two like atoms of a non-metal or metalloid to those atoms.", "The values leave out spin–orbit coupling.", "The remaining notes are on the crystal's structure and ground state.", "The ground state's two gaps alone don't show whether spin–orbit coupling has inverted the bands."], "caution": "The crystal's structure or ground state is in some doubt; see the notes after the results.", "structure": {"cell": {"a": 12.421, "b": 5.773, "c": 5.803, "beta": 117.37}, "sites": [["Hg", "4c", 0.1303, 0, 0.8684], ["Ge", "4c", 0.1263, 0.4854, 0.38], ["As", "2a", 0, 0.7164, 0], ["P", "2b", 0, 0.2701, 0.5], ["P", "4c", 0.2494, 0.2365, 0.282]], "relaxed_in": "r²SCAN", "starting_structure": "a calculated one from the Open Quantum Materials Database"}, "values": {"mean_charges_e": {"Hg": 0.21, "Ge": 0.71, "As": -0.35, "P": -0.5}, "mean_basin_volumes_Å3": {"Hg": 25.7, "Ge": 17.7, "As": 26.3, "P": 24.0}}, "ground_state": {"method": "r²SCAN", "program": "our DFT code", "energy_above_hull_meV_per_atom": 22, "magnetic_order": "none"}, "notes_on_the_results": {"notes": ["The remaining notes are on the crystal's structure and ground state.", "In r²SCAN, a gap as narrow as this crystal's is often half the real one, or less."]}, "run_times": {"this_property": ["Our DFT code, r²SCAN single point with Bader charges (8 atoms, 560 k-points): 18 s on 16 vCPUs (AMD EPYC)."]}}